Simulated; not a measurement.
{"formula": "Tb2Ti2O5S2", "space_group": "I4/mmm", "property": "point defect", "of": {"defect": "Al on Ti's site"}, "method": {"name": "HSE06 supercell at one k-point, with the atoms held where r²SCAN left them after a search in PBEsol, and corrected for its size", "program": "VASP 6.6.1, with our DFT code for the band gap and the permittivities, and pydefect 0.10.1 for the correction"}, "notes": ["Charges from +1 to −1 were calculated, in a supercell of 99 atoms whose images lie 11.3 Å apart. There, at one mean-value k-point, away from Γ, VASP relaxed ten defect structures with PBEsol, and then, with r²SCAN, the best at each charge that the defect held. A relaxation stops, often at its first step in the second functional, once it is predicted to gain under 4 meV more in the first or 8 meV in the second, and that gain is counted. One that runs out of steps may have up to 50 meV left. The size correction (after Kumagai and Oba) uses a static permittivity of 24 to 42 by axis.", "A real Tb ion may take a hole itself, and turn tetravalent, so a state or level that has holes on other atoms may not be real.", "Only the nearest neighbours are listed, so longer bonds may be left out.", "A shallow level's depth isn't the hybrid's own, since the model takes its mass and permittivity from the study in r²SCAN.", "The remaining notes are on the crystal's structure and ground state.", "Tb is calculated as trivalent, with its 4f electrons held in the core, so their moment and levels are left out. Its PAW file is pslibrary's, regenerated with an added f projector that was set by agreement with VASP.", "Tb's filled 4f level can really lie above the anions' bands, and narrow the gap greatly."], "caution": "Some of these results are doubtful; see the notes after them.", "values": {"host_band_gap_eV": 1.89, "stable_charges": [0, -1], "transition_levels": [{"charges": "0/-1", "above_valence_band_eV": 0.0, "below_conduction_band_eV": 1.89, "kind": "shallow acceptor"}]}, "structure": {"cell": {"a": 3.778, "c": 22.951}, "sites": [["Tb", "4e", 0, 0, 0.3339], ["Ti", "4e", 0, 0, 0.0783], ["O", "2a", 0, 0, 0], ["O", "8g", 0, 0.5, 0.099], ["S", "4e", 0, 0, 0.2046]], "relaxed_in": "r²SCAN", "starting_structure": "a measured one from the Crystallography Open Database"}, "ground_state": {"method": "r²SCAN", "program": "our DFT code", "energy_above_hull_meV_per_atom": 0, "magnetic_order_without_4f_moments": "none"}, "notes_on_the_results": {"notes": ["VASP then ran HSE06 on two of the defect's structures and on the perfect cell, with the atoms held. Those are the states that were stable in r²SCAN or might become so, and the hybrid hasn't tested any other charge. The valence-band top is the perfect cell's highest level, moved by r²SCAN's step from its k-point to the true top, and the gap of 1.9 eV is HSE06's by our DFT code. The 4f electrons of Tb are held in the core, so any band edge, level or trapping that they would bring is left out.", "As the Fermi level rises through the gap, the defect's charge goes from 0 to −1. (0/−1) is shallow: no deeper state of its hole was found, and a hydrogen-like model with a calculated band mass of 0.8 free-electron masses binds it by under 0.01 eV. No positive state was found to be stable in the gap.", "Counting from the valence-band top, the study from r²SCAN's energies, in the same gap, has (0/−1) shallow, under 0.01 eV from the valence-band top by a hydrogen-like model.", "At a charge of −1, it has 5 O at 1.78 to 1.91 Å, where Ti had 5 O at 1.80 to 1.95 Å.", "In HSE06 some of the charge is in a band at a charge of 0, so that state is left out.", "These further numbers aren't settled. A state at a charge of 0 isn't counted, since some of the charge is in a band. If it is counted, then by HSE06's own states, at 0 and −1, (0/−1) lies 0.07 eV above the valence-band top. The energy of so spread a hole depends on the cell. At its one k-point, the perfect crystal's highest filled level lies 0.13 eV below the valence-band top, and the hole gains up to 0.09 eV by exchange with itself.", "The remaining notes are on the crystal's structure and ground state.", "At its size, the gap in r²SCAN is typically 20 to 40% too narrow, by our tests, and can be under half the real one."], "on_the_method": {"known_error": "Only two deep acceptors' levels were checked, which were 0.06 and 0.13 eV deeper than measured."}}, "run_times": {"this_property": ["Our DFT code, r²SCAN single point (11 atoms, 72 k-points): 11 s on 4 vCPUs (AMD EPYC).", "Our DFT code, HSE06 single point with band energies (11 atoms, 147 k-points, bands at 1 k-point): 84 s on 16 vCPUs (AMD EPYC).", "Our DFT code, r²SCAN single point with band energies (11 atoms, 144 k-points, bands at 4 k-points): 11 s on 4 vCPUs (AMD EPYC).", "Our DFT code, r²SCAN DFPT Γ-point phonons, permittivity and Born charges with their ground state (11 atoms, 128 k-points, 512-point k-mesh for the field's response in a reduced basis, 1,536-point k-mesh for the sum of the electric susceptibility): 8.1 min on 16 vCPUs (AMD EPYC).", "pydefect, finite-size charge corrections, 11 runs: 2 to 3 s each on 4 vCPUs (AMD EPYC), summing to 30 s.", "Its runs, timed or not, include those on the perfect crystal, and the semilocal search for the defect's structures."]}}